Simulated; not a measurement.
{"formula": "In2ZrCl5F", "space_group": "I4mm", "property": "band gap", "method": {"name": "HSE06, without phonons or spin–orbit coupling, but for the values that name the coupling", "program": "dft", "known_error": "In our tests on 31 oxides and halides of Zn, Cd, Ga, In, Ge, Sn or Sb, HSE06's gap was nearly always narrower than the measured one, by 0.55 eV on average."}, "notes": ["Coordinates of k are in the reciprocal axes of the conventional cell."], "caution": "The crystal's structure or ground state is in some doubt; see the notes after the results.", "values": {"band_gap_eV": 3.38, "gap_type": "indirect", "valence_top_at": "zone-boundary point k = (0, 0, 1)", "conduction_bottom_at": "Γ", "least_direct_gap_eV": 3.56, "least_direct_gap_at": "zone-boundary point k = (0, 0, 1)", "band_gap_with_spin_orbit_eV": 3.38}, "structure": {"cell": {"a": 7.037, "c": 9.509}, "sites": [["In", "4b", 0, 0.5, 0], ["Zr", "2a", 0, 0, 0.2342], ["Cl", "2a", 0, 0, 0.9733], ["Cl", "8c", 0.2491, 0.2491, 0.2233], ["F", "2a", 0, 0, 0.4389]], "relaxed_in": "r²SCAN+rVV10", "starting_structure": "a calculated one from the Alexandria database"}, "ground_state": {"method": "r²SCAN+rVV10", "program": "dft", "energy_above_hull_meV_per_atom": 52, "band_gap_eV": 2.72, "magnetic_order": "none"}, "notes_on_the_results": {"notes": ["Spin–orbit coupling doesn't change the gap in r²SCAN on this structure, and so is taken not to change HSE06's.", "The remaining notes are on the crystal's structure and ground state.", "The crystal's relaxation moved far from the starting structure.", "The crystal's strongest bonds, judged by their lengths, formed layers before its relaxation, and now form a three-dimensional network."]}, "run_times": {"this_property": ["HSE06 single point with band energies (9 atoms, 75 k-points, bands at 4 k-points): 21 s on 16 vCPUs (Intel Xeon).", "r²SCAN single point, 2 runs (9 atoms): 9 s (75 k-points) and 15 s (192 k-points) on 4 vCPUs (Intel Xeon).", "r²SCAN single point with band energies, 2 runs (9 atoms, 75 k-points): 10 s (bands at 6 k-points) and 17 s (bands at 34 k-points) on 4 vCPUs (Intel Xeon).", "r²SCAN+SOC single point with band energies (9 atoms, 75 k-points, with a search for the band edges over many further k-points): 28 s on 16 vCPUs (Intel Xeon).", "Together these used 16 vCPU-minutes.", "Of these, the runs added for a study of the band edges with spin–orbit coupling (methods run: r²SCAN, r²SCAN+SOC) used 11 vCPU-minutes.", "A calculation may also rest on runs that weren't added for it."]}}